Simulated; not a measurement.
{"formula": "MgCr4Se8", "space_group": "F-43m", "property": "Bader charges", "method": {"name": "r²SCAN, with Bader's analysis of the density", "program": "our DFT code", "known_error": "In our tests on over 100 crystals, our DFT code's and VASP's mean charges of an element differed by 0.01 e in the median, and by about 0.3 e at most, in perchlorates, where our DFT code's match a calculation with all the electrons."}, "notes": ["Sites are numbered by element in the order of the structure's list, and are given only where an element's atoms differ by 0.05 e or more.", "A Bader charge is not an oxidation state: in a salt it's usually smaller, and in an alloy it also counts how the atoms share the space.", "Our own script averages the atoms' charges, and gives any maximum of the density on a bond between two like atoms of a non-metal or metalloid to those atoms.", "Electrons between the atoms, as in an electride, count as an atom's unless the density has a maximum there.", "The remaining notes are on the crystal's structure and ground state.", "Without a U, r²SCAN can turn an insulating sulfide or selenide with moments into a metal, as r²SCAN did GaV₄S₈ in our tests, though most such metals had no gap in HSE06 either.", "r²SCAN can give a metal moments that are too large, or that the real one lacks, and can choose the wrong order."], "structure": {"cell": {"a": 10.46}, "sites": [["Mg", "4a", 0, 0, 0], ["Cr", "16e", 0.3815, 0.3815, 0.3815], ["Se", "16e", 0.1378, 0.1378, 0.1378], ["Se", "16e", 0.6205, 0.6205, 0.6205]], "relaxed_in": "r²SCAN", "starting_structure": "a calculated one from the Alexandria database"}, "values": {"mean_charges_e": {"Mg": 1.64, "Cr": 1.25, "Se": -0.83}, "charges_of_unlike_sites_e": {"Se1": -0.96, "Se2": -0.7}, "mean_basin_volumes_Å3": {"Mg": 6.6, "Cr": 10.7, "Se": 29.6}}, "ground_state": {"method": "r²SCAN", "program": "our DFT code", "energy_above_hull_meV_per_atom": 46, "magnetic_order": "ferromagnetic"}, "run_times": {"this_property": ["Our DFT code, r²SCAN single point with Bader charges (13 atoms, 7×7×7 k-mesh, spin-polarised): 87 s on 4 vCPUs (AMD EPYC)."]}}